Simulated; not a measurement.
{"formula": "Np3As4", "space_group": "I-43d", "property": "Bader charges", "method": {"name": "r²SCAN, with Bader's analysis of the density", "program": "our DFT code", "known_error": "In our tests on over 100 crystals, our DFT code's and VASP's mean charges of an element differed by 0.01 e in the median, and by about 0.3 e at most, in perchlorates, where our DFT code's match a calculation with all the electrons."}, "notes": ["A Bader charge is not an oxidation state: in a salt it's usually smaller, and in an alloy it also counts how the atoms share the space.", "Our own script averages the atoms' charges, and gives any maximum of the density on a bond between two like atoms of a non-metal or metalloid to those atoms.", "Electrons between the atoms, as in an electride, count as an atom's unless the density has a maximum there.", "The values leave out spin–orbit coupling.", "The remaining notes are on the crystal's structure and ground state.", "A partly filled 5f shell has several states in r²SCAN, and a calculation can end in one that is up to 0.1 eV per atom above the lowest, with another gap and another ranking of the magnetic orders. In our tests, r²SCAN's volumes for metals with moments on uranium, plutonium or americium ran from 6% too small to 15% too large.", "The ground state's moments on neptunium are the spins alone, without the orbital moments that spin–orbit coupling brings. The real moments on neptunium, and their order, may be quite different, and in many such metals they vanish.", "DFT can miss strong correlation in the 5f bands of neptunium, so the real states at the Fermi level may be quite different.", "r²SCAN can give a metal moments that are too large, or that the real one lacks, and can choose the wrong order."], "caution": "The crystal's structure or ground state is in some doubt; see the notes after the results.", "structure": {"cell": {"a": 8.674}, "sites": [["Np", "12a", 0.375, 0, 0.25], ["As", "16c", 0.0778, 0.0778, 0.0778]], "relaxed_in": "r²SCAN", "starting_structure": "a calculated one from the Materials Project"}, "values": {"mean_charges_e": {"Np": 1.57, "As": -1.18}, "mean_basin_volumes_Å3": {"Np": 20.8, "As": 25.2}}, "ground_state": {"method": "r²SCAN", "program": "our DFT code", "energy_above_hull_meV_per_atom": 33, "magnetic_order": "antiferromagnetic"}, "notes_on_the_results": {"notes": ["The remaining notes are on the crystal's structure and ground state.", "In its magnetic order, a distortion strains the crystal by up to 0.8% and shifts atoms by up to 0.02 Å, which is averaged out in the structure that is given."]}, "run_times": {"this_property": ["Our DFT code, r²SCAN single point with Bader charges (14 atoms, 256 k-points, spin-polarised): 9.2 min on 16 vCPUs (AMD EPYC)."]}}